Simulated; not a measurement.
{"formula": "Hf2Co3", "space_group": "Cmce", "property": "orbital make-up of the electronic states", "method": {"name": "r²SCAN, with Löwdin's projections of the states", "program": "our DFT code", "known_error": "In our tests on 61 crystals, our DFT code and VASP agreed within 0.05 eV on a centre and 1 point on a share nine times in ten, but another choice of orbitals often changes a share by 10 to 60% of itself, and typically moves a centre by 0.1 eV, or by 0.3 for an early metal's d and 0.7 for a metal's p."}, "notes": ["Our DFT code projects the states on free atoms' orbitals, made orthogonal by Löwdin's method, and our own script averages over energy, so counts and shares are approximate.", "A shell's centre is the mean energy of the middle 80% of its filled states, over all its element's atoms, and its marks are the means around their 10% and 90% points. Its count includes its share of the bonds, so a formally empty shell has one too.", "Energies are from the Fermi level, and states are counted down to −12 eV, or −17 for Hf 5d. A shell may have gaps between its marks, so its centre is a mean and needn't be a level. Weight in a distant band can pull a mark far out, and the centre too.", "Densities of states are of both spins, and are converged to about 5%, except beside narrow peaks and in dips. Those at the Fermi level are averaged over about 0.1 eV, so beside a steep edge they take in its tail.", "The rest of the states lies in shells that aren't named, such as most elements' outer s, or in no orbital, as between the atoms. Most metals' empty p shells aren't projected on, so their neighbours' counts and shares take in part of that weight.", "These states are calculated without spin–orbit coupling, which would split Hf 5d.", "The remaining notes are on the crystal's structure and ground state.", "r²SCAN puts the magnetic metals Cr, Fe and Co too low in energy beside many of their compounds, so one that has been made can seem unstable, most of all where that element is among its competing phases.", "r²SCAN can give a metal moments that are too large, or that the real one lacks, and can choose the wrong order."], "structure": {"cell": {"a": 5.082, "b": 8.711, "c": 6.721}, "sites": [["Hf", "8f", 0, 0.162, 0.4035], ["Co", "4a", 0, 0, 0], ["Co", "8e", 0.25, 0.3945, 0.25]], "relaxed_in": "r²SCAN", "starting_structure": "a calculated one from the Alexandria database"}, "values": {"filled_shells": {"Hf 5d": {"electrons_per_atom": 3.1, "centre_eV": -2.53, "lower_mark_eV": -4.7, "upper_mark_eV": -0.6}, "Co 3d": {"electrons_per_atom": 7.8, "centre_eV": -2.43, "lower_mark_eV": -4.2, "upper_mark_eV": -0.9}}, "states_at_the_fermi_level_per_eV_per_atom": 0.74, "mean_states_per_eV_per_atom_in_ranges_from_the_fermi_level": {"−1.5 to 0 eV": 1.01, "−0.3 to 0 eV": 0.85, "0 to 0.3 eV": 0.86, "0 to 1.5 eV": 1.0}, "shares_at_the_fermi_level_percent": {"Co 3d": 52, "Hf 5d": 34, "the rest": 14}, "states_at_the_fermi_level_per_eV_per_atom_of_its_element": {"Hf 5d": 0.63, "Co 3d": 0.64}}, "ground_state": {"method": "r²SCAN", "program": "our DFT code", "energy_above_hull_meV_per_atom": 123, "magnetic_order": "antiferromagnetic"}, "notes_on_the_results": {"notes": ["Within 1.5 eV of the Fermi level the density of states, per eV and atom and averaged over about 0.1 eV, is highest (1.77) at the lower end of that range. Within 1.5 eV of the Fermi level it is lowest (0.64) at −0.70 eV."]}, "run_times": {"this_property": ["Our DFT code, r²SCAN single point with density of states (20 atoms, 168 k-points, 1,040-point k-mesh for the density of states, spin-polarised): 2.0 min on 16 vCPUs (AMD EPYC)."]}}